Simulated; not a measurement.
{"formula": "K2InNpBr6", "space_group": "P2_1/c", "property": "magnetic ground state among collinear orders", "method": {"name": "r²SCAN+U (U = 1 eV on Np)", "program": "dft", "known_error": "Our tests don't give its error for the magnetic order of a compound of Np or Pu, and it can choose the wrong order, or give one to a crystal that really has none."}, "notes": ["The moments are spins alone, and a site's is that within a sphere whose radius is about 0.4 of its atom's shortest bond.", "The values with spin–orbit coupling rest on a further run, with no atom moved and the spins started along c. All the others leave it out. A small change in an actinide's spin doesn't show that the coupling matters little.", "The moments on neptunium are the spins alone, without the orbital moment, which opposes the spin and is usually as large or larger. The real moments on neptunium, and their order, may be quite different, or they may vanish."], "caution": "Some of these results are doubtful; see the notes after them.", "values": {"magnetic_order": "ferromagnetic", "kind_of_order_is_decided_in_this_method": false, "net_moment_μB_per_formula_unit": 4.0, "magnetisation_T": 0.13, "site_moments_μB": {"Np": 3.78}, "with_spin_orbit": {"sizes_of_spin_moments_μB": {"Np": 3.65}, "net_spin_moment_μB_per_formula_unit": 3.88}, "without_it_on_the_same_k_points": {"sizes_of_spin_moments_μB": {"Np": 3.78}, "net_spin_moment_μB_per_formula_unit": 4.0}}, "structure": {"cell": {"a": 7.738, "b": 8.555, "c": 13.351, "beta": 122.49}, "sites": [["K", "4e", 0.2044, 0.0912, 0.7435], ["In", "2a", 0, 0, 0], ["Np", "2d", 0.5, 0, 0.5], ["Br", "4e", 0.1332, 0.174, 0.4376], ["Br", "4e", 0.2639, 0.7105, 0.4227], ["Br", "4e", 0.4102, 0.0641, 0.2627]], "relaxed_in": "r²SCAN+U (U = 1 eV on Np)", "starting_structure": "a calculated one from the Alexandria database"}, "ground_state": {"method": "r²SCAN+U", "program": "dft", "energy_above_hull_meV_per_atom": 38}, "notes_on_the_results": {"notes": ["The magnetic order is undecided, since the lowest states are too close to rank with confidence. One of them has opposed spins and no net moment, and the values are for another. The spins lie 7.7 Å or more apart and hardly couple, so they would be paramagnetic at all but the lowest temperatures.", "This is the lowest state found from six collinear starts. With the full k-points, and relaxed only where that promised a gain, the best other state, in which the share of Np–Np pairs that are opposed is none at 7.74 Å and all at 7.93 Å, lies within 0.1 meV per Np of it.", "The electrons with a U may settle in several states, and this is the lowest that a search found in this cell."]}}